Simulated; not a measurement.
{"series": "BiTeBr (Te–Bi–Br from the bottom) on one layer, antiparallel, on a common lattice", "what_changes": "the lower layer", "about": "These values are gathered from the members' own records, and the series may have further members that aren't given here. A pair of members is compared in the methods that have both. The methods disagree on it if two put it in opposite orders, each by more than any stated margin, and it's otherwise too close to tell if one is within that margin. Signs are counted likewise. A percentage is null where the mean size is within the margin. Agreement between methods doesn't show that they're right.", "quantities": [{"quantity": "the size of the change in the potential's step between the two hollow stackings, in mV", "methods_and_checks": ["Plane-wave PAW DFT in VASP, for free-standing layers with static nuclei, each in its method's own structure. Any values in HSE06 or the RPA are instead single points on the r²SCAN+rVV10 structures. Each layer's type of structure is assumed, and it may never have been made in that form. r²SCAN+rVV10's steps are 10% off measured ones in bilayers and 20% in thicker stacks, for BN and dichalcogenides. It puts MoS₂'s above those of WS₂, MoSe₂ and WSe₂, where the one study of all four puts it lowest. Barriers, binding energies and gaps weren't checked against measurements, and the one wall's width that was is 51% too large. "], "members": [{"member": "BiTeBr (Br–Bi–Te from the bottom)", "r²SCAN+rVV10": 66.0, "LDA": 112.3, "HSE06-D3(BJ)": 66.4}, {"member": "BiTeBr (Te–Bi–Br from the bottom)", "note": "Its HSE06 values are at 380 eV and 9×9 k-points, which is finer than in most cases.", "r²SCAN+rVV10": 0.6, "LDA": 19.8, "HSE06-D3(BJ)": 1.2}], "agreement": {"margin": 1.0, "all methods": {"on_each_member's_sign": {"agree": 1, "disagree": 0, "too_close_to_tell": 1}, "on_each_pair's_order": {"agree": 1, "disagree": 0}}, "LDA against r²SCAN+rVV10": {"on_each_member's_sign": {"agree": 1, "disagree": 0, "too_close_to_tell": 1}, "on_each_pair's_order": {"agree": 1, "disagree": 0}, "mean_difference": 32.8, "mean_absolute_difference_as_percent_of_the_mean_size": 98.3, "mean_absolute_difference_in_changes_between_members_as_percent_of_their_mean_size": 41.4}, "HSE06-D3(BJ) against r²SCAN+rVV10": {"on_each_member's_sign": {"agree": 1, "disagree": 0, "too_close_to_tell": 1}, "on_each_pair's_order": {"agree": 1, "disagree": 0}, "mean_difference": 0.5, "mean_absolute_difference_as_percent_of_the_mean_size": 1.5, "mean_absolute_difference_in_changes_between_members_as_percent_of_their_mean_size": 0.3}}}, {"quantity": "the barrier to sliding out of the lower hollow, in meV per cell"}, {"quantity": "the binding energy, in meV/Å²"}, {"quantity": "the spacing in the lower hollow, in Å", "methods_and_checks": ["Plane-wave PAW DFT in VASP, for free-standing layers with static nuclei, each in its method's own structure. Any values in HSE06 or the RPA are instead single points on the r²SCAN+rVV10 structures. Each layer's type of structure is assumed, and it may never have been made in that form. r²SCAN+rVV10's steps are 10% off measured ones in bilayers and 20% in thicker stacks, for BN and dichalcogenides. It puts MoS₂'s above those of WS₂, MoSe₂ and WSe₂, where the one study of all four puts it lowest. Barriers, binding energies and gaps weren't checked against measurements, and the one wall's width that was is 51% too large. "], "members": [{"member": "BiTeBr (Br–Bi–Te from the bottom)", "r²SCAN+rVV10": 3.281, "LDA": 2.942}, {"member": "BiTeBr (Te–Bi–Br from the bottom)", "note": "Its HSE06 values are at 380 eV and 9×9 k-points, which is finer than in most cases.", "r²SCAN+rVV10": 3.148, "LDA": 2.873}], "agreement": {"margin": 0.005, "all methods": {"on_each_member's_sign": {"agree": 2, "disagree": 0}, "on_each_pair's_order": {"agree": 1, "disagree": 0}}, "LDA against r²SCAN+rVV10": {"on_each_member's_sign": {"agree": 2, "disagree": 0}, "on_each_pair's_order": {"agree": 1, "disagree": 0}, "mean_difference": -0.307, "mean_absolute_difference_as_percent_of_the_mean_size": 9.6, "mean_absolute_difference_in_changes_between_members_as_percent_of_their_mean_size": 48.1}}}, {"quantity": "the gap in the hollow that is lower in r²SCAN+rVV10, in eV", "methods_and_checks": ["Plane-wave PAW DFT in VASP, for free-standing layers with static nuclei, each in its method's own structure. Any values in HSE06 or the RPA are instead single points on the r²SCAN+rVV10 structures. Each layer's type of structure is assumed, and it may never have been made in that form. r²SCAN+rVV10's steps are 10% off measured ones in bilayers and 20% in thicker stacks, for BN and dichalcogenides. It puts MoS₂'s above those of WS₂, MoSe₂ and WSe₂, where the one study of all four puts it lowest. Barriers, binding energies and gaps weren't checked against measurements, and the one wall's width that was is 51% too large. "], "members": [{"member": "BiTeBr (Br–Bi–Te from the bottom)", "r²SCAN+rVV10": 1.505, "LDA": 1.071, "HSE06": 1.761}, {"member": "BiTeBr (Te–Bi–Br from the bottom)", "note": "Its HSE06 values are at 380 eV and 9×9 k-points, which is finer than in most cases.", "r²SCAN+rVV10": 1.221, "LDA": 1.032, "HSE06": 1.441}], "agreement": {"margin": 0.02, "all methods": {"on_each_member's_sign": {"agree": 2, "disagree": 0}, "on_each_pair's_order": {"agree": 1, "disagree": 0}}, "LDA against r²SCAN+rVV10": {"on_each_member's_sign": {"agree": 2, "disagree": 0}, "on_each_pair's_order": {"agree": 1, "disagree": 0}, "mean_difference": -0.311, "mean_absolute_difference_as_percent_of_the_mean_size": 22.9, "mean_absolute_difference_in_changes_between_members_as_percent_of_their_mean_size": 86.3}, "HSE06 against r²SCAN+rVV10": {"on_each_member's_sign": {"agree": 2, "disagree": 0}, "on_each_pair's_order": {"agree": 1, "disagree": 0}, "mean_difference": 0.238, "mean_absolute_difference_as_percent_of_the_mean_size": 17.5, "mean_absolute_difference_in_changes_between_members_as_percent_of_their_mean_size": 12.7}}}]}